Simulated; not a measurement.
{"formula": "Bi2S3", "space_group": "Pnma", "property": "the optical frequencies, with the atoms that move in each", "method": {"name": "lattice dynamics at Γ, starting from the crystal as relaxed in revPBE", "program": "our DFT code", "run_in": "revPBE", "as_run": ["Our DFT code calculated the vibrations at Γ by perturbation theory in revPBE, for the relaxed crystal."], "in_general": "The harmonic frequencies at the zone centre of the primitive cell are calculated in the ground state's own method and magnetic order, for a metal or an insulator. They leave out the longitudinal shift, anharmonicity and the rest of the zone, so they can't show that a crystal is stable. Against 15 or more crystals' measurements, r²SCAN's and HSE06's highest frequency was typically 2 or 3% off, more if soft. Our DFT code gives the force constants, or VASP the forces on displaced atoms, from which our own scripts take them. The scripts impose the crystal's symmetry and the acoustic sum rule, and find the modes."}, "notes": ["Our DFT code calculated the vibrations at Γ by perturbation theory in revPBE, for the relaxed crystal."], "caution": "Some of these results are doubtful; see the notes after them.", "values": {"lowest_optical_vibration_at_Γ_in_cm⁻¹": -5, "highest_vibration_at_Γ_without_the_longitudinal_shift_in_cm⁻¹": 295}, "structure": {"cell": {"a": 16.099, "b": 4.062, "c": 10.866}, "sites": [["Bi", "4c", 0.0336, 0.25, 0.1567], ["Bi", "4c", 0.3892, 0.25, 0.9634], ["S", "4c", 0.0328, 0.25, 0.6415], ["S", "4c", 0.1678, 0.25, 0.3175], ["S", "4c", 0.3974, 0.25, 0.5311]], "relaxed_in": "revPBE", "starting_structure": "a measured one from the Crystallography Open Database"}, "notes_on_the_results": {"notes": ["Optical vibrations at Γ in cm⁻¹, each with the element that has the largest share of its kinetic energy: 5i (81% Bi), 6 (82% Bi), 7 (82% Bi), 35 (91% Bi), 36 (92% Bi), 38 (95% Bi), 38 (87% Bi), 38 (95% Bi), 39 (88% Bi), 42 (94% Bi), 42 (94% Bi), 49 (95% Bi), 49 (95% Bi), 54 (88% Bi), 56 (88% Bi), 62 (77% Bi), 62 (76% Bi), 68 (85% Bi), 68 (85% Bi), 90 (90% Bi), 92 (89% Bi), 101 (84% S), 101 (84% S), 111 (75% S), 111 (76% S), 135 (94% S), 136 (93% S), 146 (99% S), 146 (99% S), 165 (98% S), 166 (98% S), 188 (96% S), 188 (96% S), 191 (95% S), 191 (95% S), 192 (90% S), 195 (91% S), 198 (98% S), 201 (95% S), 201 (95% S), 202 (99% S), 203 (96% S), 203 (96% S), 230 (92% S), 232 (85% S), 234 (93% S), 236 (85% S), 240 (94% S), 240 (93% S), 253 (87% S), 255 (87% S), 265 (90% S), 265 (89% S), 272 (89% S), 273 (89% S), 292 (88% S), 295 (87% S). In a polar crystal these are the transverse frequencies.", "The lowest frequency is too near zero to tell whether the crystal would distort, since for such a vibration a real one under 20 cm⁻¹ can't be told from an imaginary one.", "By site, the lowest vibration's kinetic energy is 41% Bi1 and 40% Bi2.", "With an imaginary vibration, no element's frequency in step with its copies is given, nor the root mean square of all."], "on_the_method": {"caveats": ["The lowest frequency is too near zero to tell whether the crystal would distort, since for such a vibration a real one under 20 cm⁻¹ can't be told from an imaginary one.", "Its layers, chains or molecules are all but unbound in this functional, so its volume probably depends on where the relaxation stopped."]}}, "run_times": {"this_calculation": ["Our DFT code, revPBE DFPT Γ-point phonons with their ground state (20 atoms, 24 k-points): 13 min on 16 vCPUs (Intel Xeon)."]}}